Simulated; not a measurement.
{"step": "cyclo[C(CH)CCCHCH]* → CHC(C)CHCHC*", "face": "Ni₂Al₃(10-11)", "about": "Part of a network of reactions for the thermal atomic layer deposition of Ni2Al3 on itself. The slab was cut from the crystal at rev-vdW-DF2's lattice (a = 4.023, c = 4.895 Å), and is 8.5 Å thick, with its lowest 56% of atoms held and Al outermost. In rev-vdW-DF2 it had the lowest surface energy of 27 endings of 9 low-index faces that aren't polar, each in its smallest cell, at chemical potentials midway between those of the film's equilibria with its two neighbouring solids. In rev-vdW-DF2's tests of this slab with Cl, CO and an adatom, a finer k-mesh than the energies' moved an energy of adsorption by up to 0.01 eV (0.9%), a wider cell (where the site was the same) by 0.01 eV (0.9%), and more held layers by 0.04 eV (2.9%), where the percentages are of those energies' mean size.", "method": "Plane-wave PAW DFT in our DFT code. rev-vdW-DF2 made the structures and vibrations, from starts that learned potentials proposed, and r²SCAN+rVV10, optB88-vdW and RPBE are single points on those structures. optB88-vdW is close kin to rev-vdW-DF2, so their agreement shows little, and RPBE has no dispersion, so it binds large fragments too weakly. A star marks what is adsorbed. Each fragment is alone in its cell on a clean face, where a film that grows is crowded and rough. Energies are electronic, with no zero-point energy unless they say so. The slab is Al60Ni30, with its lowest 50 atoms held, in a cell of 1.21 nm² by 25 Å, with a dipole correction. Its k-mesh is 2×2 shifted for structures and 3×3 for energies, which are extrapolated from a Gaussian smearing of 0.2 eV. Each energy had a search for lower electronic states. rev-vdW-DF2's also tested for a magnet, and the other methods have spin only where it found one. Wavenumbers are with the slab held still, so by the reduced mass the stretch of a bond to one of its atoms is too low, by up to about half where that atom is much the lighter. Reactants and products are each at their lowest found, and apart, from runs that aren't among those timed here. Atoms count as bonded within 1.22 times the sum of their covalent radii plus 0.1 Å, and hollows of different stacking aren't told apart.", "search": "The learned potential PET-MAD began 18 scans and 40 guesses with the bonds half made, and refined the lowest, which it also tried at 24 other places. Another learned potential climbed from 32 copies of the lowest tops. DFT tried 1 of the lowest paths, and a lower one may exist. Moves between sites and conformers are taken to be faster than the step. One calculator jumped between all these structures, which is the likely cause of any warning on its trajectory's energy.", "known_errors": ["Against 15 barriers of small molecules on Ru, Rh, Ir and NiAl, derived from measurements (three are those of functionals that match molecular beams, one of them RPBE), the mean absolute error was 0.41 eV (46% of the mean size) in rev-vdW-DF2, 0.50 (55%) in r²SCAN+rVV10, 0.35 (39%) in optB88-vdW and 0.16 (18%) in RPBE. On average rev-vdW-DF2 put the 7 from the gas 0.56 eV (77%) too low, the 5 splittings on the surface 0.29 eV (31%) too low and the 3 recombinations 0.28 eV (22%) too high. In rev-vdW-DF2, 29 differences between them of over 0.2 eV (0.87 on average) were 58% off, and 86% had the right sign. So rev-vdW-DF2 missed our pass mark (0.2 eV and 25%, with differences under 50% off and 85% right in sign). RPBE met it. Trends between faces are barely tested. No measured case had a halogen, a precursor or a large ligand, or was on Mo or a silicide.", "A random 162 steps were searched again on PET-MAD alone, about three times as hard and from another seed. In rev-vdW-DF2 its top was over 0.1 eV lower (about 14% of a typical barrier) in 24, and that much higher in 11. Only 10 of the lower ones were converged saddles that lead to the products, and those were at most 0.5 eV lower.", "As a test of the program alone, VASP made r²SCAN+rVV10 single points on the same structures for 1099 steps of smaller fragments without spin. Its barriers differed from our DFT code's by a mean 0.004 eV (0.6% of their mean size), and by at most 0.03."], "outcome": "The top is a saddle that was converged on DFT's forces, with a negative curvature along its mode. DFT relaxations from its two sides gave the structures before and after it. Those could stop at 0.05 eV/Å, so either may be a shelf and no true minimum.", "top_above_the_reactants_eV": {"rev-vdW-DF2": 1.26, "r²SCAN+rVV10": 1.25, "optB88-vdW": 1.27, "RPBE": 1.34, "range": "0.09 eV, 7% of their mean size (0.02 eV without RPBE)"}, "reaction_energy_eV": {"rev-vdW-DF2": 0.49, "r²SCAN+rVV10": 0.3, "optB88-vdW": 0.44, "RPBE": 0.51, "range": "0.21 eV, 48% of their mean size (0.19 eV without RPBE)", "signs": "agree"}, "rates": {"about": "By transition-state theory, at kT/h over the highest in free energy of the top and the two sides, with no tunnelling, diffusion or count of equivalent paths. Where two fragments meet, a constant is per site, and is to be multiplied by both coverages. The adsorbate's atoms vibrate harmonically on a rigid slab, with imaginary modes and those under 50 cm⁻¹ raised to that, which understates the entropy of what is loosely bound.", "°C": [200, 300, 400], "forward": {"rev-vdW-DF2_zero_point_change_to_the_top_eV": -0.06, "rev-vdW-DF2_prefactor_over_the_top_at_300_°C_per_s": "6.4e+12", "log10_rate_constant_per_s": {"rev-vdW-DF2": [0.0, 2.2, 3.9], "r²SCAN+rVV10": [0.0, 2.3, 3.9], "optB88-vdW": [-0.1, 2.2, 3.8], "RPBE": [-0.9, 1.6, 3.3], "range": [0.9, 0.7, 0.6], "range_without_RPBE": [0.1, 0.1, 0.1]}}, "backward": {"rev-vdW-DF2_zero_point_change_to_the_top_eV": 0.01, "rev-vdW-DF2_prefactor_over_the_top_at_300_°C_per_s": "3.7e+12", "log10_rate_constant_per_s": {"rev-vdW-DF2": [4.3, 5.7, 6.7], "r²SCAN+rVV10": [2.3, 4.1, 5.4], "optB88-vdW": [3.6, 5.2, 6.3], "RPBE": [3.6, 5.2, 6.3], "range": [2.0, 1.6, 1.3], "range_without_RPBE": [2.0, 1.6, 1.3]}}}, "in_rev-vdW-DF2": {"apart": {"cyclo[C(CH)CCCHCH]*": "C to 2 Al (×3)", "CHC(C)CHCHC*": "C to 4 Al (×2); C to 1 Al (×2)"}, "along_the_path": {"before": {"eV_against_the_top_on_the_structures_mesh": -1.07, "parting_C4–C5_Å": 1.54, "bonded": "C to 2 Al; C to 2 Al and 1 Ni; C to 3 Al"}, "top": {"eV_against_the_top_on_the_structures_mesh": 0.0, "parting_C4–C5_Å": 2.45, "bonded": "C to 2 Al; C to 3 Al and 1 Ni; C to 3 Al"}, "after": {"eV_against_the_top_on_the_structures_mesh": -0.09, "parting_C4–C5_Å": 2.83, "bonded": "C to 2 Al; C to 1 Al; C to 3 Al and 1 Ni; C to 3 Al"}}, "at_the_top": {"bonds_to_the_slab_Å": {"C1–Al(s)": [2.08, 2.11], "C4–Al(s)": [1.9, 1.99, 2.48], "C4–Ni(s)": [2.0], "C5–Al(s)": [2.04, 2.05, 2.13]}, "own_bonds_Å": {"C1–H2": 1.1, "C1–C3": 1.44, "C3–C4": 1.43, "C5–C6": 1.44, "C6–H7": 1.1, "C3–C8": 1.43, "C6–C8": 1.39, "C8–H9": 1.09}, "bader_charge_e": -4.26, "bader_charges_e": {"C1": -1.08, "H2": 0.01, "C3": -0.05, "C4": -1.49, "C5": -1.65, "C6": -0.01, "H7": 0.03, "C8": -0.05, "H9": 0.03}, "work_function_eV": {"clean": 3.87, "with_it": 3.88}, "d_band_centre_of_the_bonded_atoms_when_clean_eV": -2.25, "largest_move_of_a_slab_atom_Å": 0.72, "wavenumbers_cm-1": "110 122 228 254 289 343 354 440 514 550 583 689 738 755 809 896 963 1039 1068 1151 1219 1273 1390 1410 2995 2996 3084", "structure_Å": "C1 0.00 0.00 1.86; H2 0.45 0.25 2.83; C3 -1.36 -0.45 1.85; C4 -1.74 -0.93 0.55; C5 -4.13 -0.98 1.10; C6 -3.68 -0.82 2.46; H7 -4.43 -0.93 3.26; C8 -2.39 -0.49 2.84; H9 -2.15 -0.28 3.89; Al(s) 0.71 -1.24 0.35; Al(s) 0.02 1.35 0.24; Ni(s) -1.06 -0.40 -1.26; Al(s) -1.66 -2.67 -0.20; Al(s) -3.06 0.40 -0.12; Al(s) -5.67 -0.10 0.12; Al(s) -4.67 -2.61 -0.01"}}, "doubts": ["Some of these results are doubtful; see the notes after them."], "notes_on_the_results": {"doubts": ["On a rigid slab the saddle has no imaginary mode, so its lowest one is left out of the rates."]}, "run_times": ["a search for a fragment's poses with the learned potential PET-MAD (99 atoms): 1,024 s on 16 vCPUs (AMD EPYC).", "a search for a step's saddles with the learned potential PET-MAD (99 atoms): 834 s on 16 vCPUs (AMD EPYC).", "rev-vdW-DF2 search for a saddle and its ends in our DFT code, with the learned potential PET-MAD choosing the steps (99 atoms): 450 s on 16 vCPUs (AMD EPYC).", "rev-vdW-DF2 relaxation of a slab in our DFT code (90 atoms): 31 s on 16 vCPUs (AMD EPYC).", "rev-vdW-DF2 single point on a slab in our DFT code, with a search for lower electronic states, 3 runs (90 to 99 atoms): 43 to 650 s each on 16 vCPUs (Intel Xeon).", "r²SCAN+rVV10 single point on a slab in our DFT code, with a search for lower electronic states, 2 runs (90 to 99 atoms): 135 to 146 s each on 16 vCPUs (AMD EPYC).", "optB88-vdW single point on a slab in our DFT code, with a search for lower electronic states, 2 runs (90 to 99 atoms): 32 to 146 s each on 16 vCPUs (AMD EPYC, Intel Xeon).", "RPBE single point on a slab in our DFT code, with a search for lower electronic states, 2 runs (90 to 99 atoms): 42 to 68 s each on 16 vCPUs (AMD EPYC, Intel Xeon).", "searches for saddles and their ends with a learned potential, and not DFT (99 atoms): 11 s on one shared H100.", "rev-vdW-DF2 force constants of an adsorbate by finite differences in our DFT code, 2 runs (99 atoms): 361 to 1,446 s each on 16 vCPUs (AMD EPYC, Intel Xeon)."]}